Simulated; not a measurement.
{"formula": "Sr3WN4", "space_group": "Pmn2_1", "property": "point defect", "of": {"defect": "Ce on Sr's site", "site": ["Sr", "4b", 0.2433, 0.3255, 0.4989]}, "method": {"name": "HSE06 supercell at one k-point, with the atoms held where r²SCAN left them after a search in PBEsol, and corrected for its size", "program": "VASP 6.6.1, with our DFT code for the band gap and the permittivities, and pydefect 0.10.1 for the correction", "known_error": "Levels of a 4f shell weren't checked against measurement, but in r²SCAN Eu's lay 1.1 and 2.9 eV nearer the valence band, in two crystals, than an empirical model of spectra puts them."}, "notes": ["Charges from +2 to 0 were calculated, in a supercell of 64 atoms whose images lie 11.4 Å apart. There, at one mean-value k-point, away from Γ, VASP relaxed twelve defect structures with PBEsol, and then, with r²SCAN, the best at each charge that the defect held. A relaxation stops, often at its first step in the second functional, once it is predicted to gain under 4 meV more in the first or 8 meV in the second, and that gain is counted. One that runs out of steps may have up to 50 meV left. The size correction (after Kumagai and Oba) uses a static permittivity of 8.9 to 11.7 by axis. Of two sites it is on the one that is lowest at a charge of +2, by 0.19 eV in PBEsol. Its other charges were started only there, and on another site its levels may differ.", "Each charge's spin was chosen at a k-point that splits degenerate levels, and in PBEsol unless another came close there, so a higher one may be the true one. Only the nearest neighbours are listed, so longer bonds may be left out.", "The remaining notes are on the crystal's structure and ground state.", "The gap in r²SCAN is typically 20 to 30% too narrow, by our tests."], "caution": "Some of these results are doubtful; see the notes after them.", "values": {"host_band_gap_eV": 3.13, "stable_charges": [2, 1, 0], "further_charges_may_be_stable": true, "transition_levels": [{"charges": "+2/+1", "above_valence_band_eV": 0.77, "below_conduction_band_eV": 2.36}, {"charges": "+1/0", "above_valence_band_eV": 2.83, "below_conduction_band_eV": 0.3}]}, "structure": {"cell": {"a": 7.922, "b": 6.885, "c": 5.69}, "sites": [["Sr", "2a", 0, 0.1437, 0], ["Sr", "4b", 0.2433, 0.3255, 0.4989], ["W", "2a", 0, 0.821, 0.4662], ["N", "2a", 0, 0.0878, 0.5459], ["N", "2a", 0, 0.8161, 0.142], ["N", "4b", 0.2023, 0.692, 0.5525]], "relaxed_in": "r²SCAN", "starting_structure": "a calculated one from the Open Quantum Materials Database"}, "ground_state": {"method": "r²SCAN", "program": "our DFT code", "energy_above_hull_meV_per_atom": 49, "magnetic_order": "none"}, "notes_on_the_results": {"notes": ["VASP then ran HSE06 on three of the defect's structures and on the perfect cell, with the atoms held. Those are the states that were stable in r²SCAN or might become so, with any other spin that lay lowest in PBEsol but that neither of the two could hold, and the hybrid hasn't tested any other charge. The valence-band top is the perfect cell's highest level, moved by r²SCAN's step from its k-point to the true top, and the gap of 3.1 eV is HSE06's by our DFT code. These values leave out spin–orbit coupling, which hardly changes the ground state's gap.", "As the Fermi level rises through the gap, the defect's charge goes from +2 to +1, then 0. (+2/+1) lies 0.77 eV above the valence-band top and 2.36 eV below the conduction-band bottom. (+1/0) lies 2.83 eV above the valence-band top and 0.30 eV below the conduction-band bottom. No negative state was found to be stable in the gap.", "Counting from the valence-band top, the study from r²SCAN's energies, in the same gap, has (+2/+1) at 1.19 eV; (+1/0) at 2.59 eV.", "At a charge of +2, it has 4 N at 2.22 to 2.32 Å, where Sr had 4 N at 2.40 to 2.58 Å. At a charge of +1, with one unpaired electron and 94% of the atoms' spin on one Ce, it has 4 N at 2.29 to 2.41 Å, where Sr had 4 N at 2.40 to 2.58 Å. At a charge of 0, with two unpaired electrons and 77% of the atoms' spin on one Ce, it has 4 N at 2.34 to 2.43 Å, where Sr had 4 N at 2.40 to 2.58 Å.", "Where Ce has a partly filled d or f shell, its levels are less sure, since its structures and spins come from semilocal functionals, and a hybrid too can misplace such a shell. Spin–orbit coupling is left out, though it is strong in the f shell of Ce. No run was made at a negative charge, since the search stops where PBEsol shows no level of the defect's own for more electrons, so such a state isn't ruled out.", "HSE06 often makes so wide a gap too narrow, by a few tenths of an eV or, in the widest, by over 2 eV, so levels may lie further from one edge or both than is given, and one just inside the true gap may be missed.", "The remaining notes are on the crystal's structure and ground state.", "The crystal lies 49 meV per atom above another structure of this formula, one built by analogy with a form of Sr₃MoN₄, in space group C2/c."]}, "run_times": {"this_property": ["Our DFT code, r²SCAN single point (16 atoms, 36 k-points): 10 s on 4 vCPUs (AMD EPYC).", "Our DFT code, HSE06 single point with band energies (16 atoms, 36 k-points, bands at 1 k-point): 65 s on 16 vCPUs (AMD EPYC).", "Our DFT code, r²SCAN single point with band energies (16 atoms, 90 k-points, bands at 4 k-points): 20 s on 4 vCPUs (AMD EPYC).", "Our DFT code, r²SCAN DFPT Γ-point phonons, permittivity and Born charges with their ground state (16 atoms, 48 k-points, further k-points of its own for the field's response): 57 s on 16 vCPUs (AMD EPYC).", "pydefect, finite-size charge corrections, 10 runs: 2 to 3 s each on 4 vCPUs (AMD EPYC), summing to 24 s.", "Its runs, timed or not, include those on the perfect crystal, and the semilocal search for the defect's structures."]}}